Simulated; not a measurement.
{"formula": "Zr2TiV", "space_group": "Fm-3m", "property": "relaxed structure and formation energy", "method": {"name": "r²SCAN", "program": "dft", "known_error": "On magnetic metals in our tests, it missed measured formation enthalpies by 0.08 eV per atom and volumes by 2% on average. Its competing phases and elements may have used any of our builds. Put on one zero, their energies agreed within 0.13 meV per atom in nine of ten, but about one magnetic run in fifty ended in another state."}, "notes": ["A learned potential took the relaxation's first steps, and DFT finished it. No distortion of lower symmetry was looked for, except any that an order of spins or orbitals brings, so the crystal may be unstable against one.", "The hull is built from a list of measured and predicted phases of these elements, in the same method. Most of those were relaxed by a learned potential and then loosely by DFT, which in a few left the potential's cell as it was.", "In our tests the cohesive energies of 22 transition metals missed by 0.4 eV per atom on average, and a compound carries its elements' errors in proportion.", "The states at the Fermi level are averaged over about 0.1 eV.", "The formation energy is relative to ω-Zr (lower in r²SCAN than its usual form), ω-Ti (lower in r²SCAN than its usual form) and bcc V.", "Our list of phases has no other structure of this formula, so none was compared.", "r²SCAN can give a metal moments that are too large, or that the real one lacks, and can choose the wrong order."], "values": {"formation_energy_eV_per_atom": -0.034, "energy_above_hull_meV_per_atom": 0, "cohesive_energy_eV_per_atom": 5.22, "band_gap_eV": 0.0, "states_at_fermi_level_per_eV_per_atom": 0.71, "unenhanced_sommerfeld_coefficient_mJ_per_K2_per_mol_of_atoms": 1.68, "density_g_per_cm3": 5.8, "volume_Å3_per_atom": 20.13, "magnetic_order": "ferrimagnetic", "kind_of_order_is_decided_in_this_method": true, "net_moment_μB_per_formula_unit": 0.33, "dimensions_of_bonding": 3, "is_polar": false, "nearest_neighbours_Å": {"Zr–Ti": 2.97, "Zr–V": 2.97}, "neighbours": {"Zr": "4 V at 2.97 Å, 4 Ti at 2.97 Å and 6 Zr at 3.43 Å", "Ti": "8 Zr at 2.97 Å and 6 V at 3.43 Å", "V": "8 Zr at 2.97 Å and 6 Ti at 3.43 Å"}, "lowest_mixture_of_other_formulas": [{"formula": "Zr", "share_of_atoms": 0.5}, {"formula": "TiV2", "space_group": "I4/mmm", "share_of_atoms": 0.375, "formation_energy_eV_per_atom": -0.016, "structure_is_from": "Alexandria"}, {"formula": "Ti", "share_of_atoms": 0.125}], "energy_above_that_mixture_meV_per_atom": -28}, "structure": {"cell": {"a": 6.855}, "sites": [["Zr", "8c", 0.25, 0.25, 0.25], ["Ti", "4a", 0, 0, 0], ["V", "4b", 0.5, 0.5, 0.5]], "relaxed_in": "r²SCAN", "before_relaxation": {"source": "a calculated one from the Alexandria database", "space_group": "Fm-3m", "cell": {"a": 6.817}, "sites": [["Zr", "8c", 0.25, 0.25, 0.25], ["Ti", "4a", 0, 0, 0], ["V", "4b", 0.5, 0.5, 0.5]]}}, "run_times": {"relaxation_and_ground_state": ["The learned potential PET-OMat, first guess at the structure, which DFT may not use (4 atoms): 8 s on 4 vCPUs (AMD EPYC).", "r²SCAN single point, 18 runs: from 4 s (4 atoms, 8×8×8 k-mesh, light settings) to 36 s (16 atoms, 128 k-points, spin-polarised, light settings) on 4 vCPUs, summing to 4.5 min.", "r²SCAN single point, 2 runs (16 atoms, spin-polarised): 11 s (128 k-points, light settings) and 33 s (338 k-points) on 16 vCPUs (AMD EPYC).", "r²SCAN relaxation (4 atoms, 8×8×8 k-mesh, spin-polarised, 5 steps): 42 s on 4 vCPUs (Intel Xeon).", "r²SCAN relaxation, 6 runs (spin-polarised): from 9 s (4 atoms, 14×14×14 k-mesh, 4 steps) to 25 s (16 atoms, 128 k-points, 5 steps) on 16 vCPUs (AMD EPYC), summing to 84 s.", "r²SCAN relaxation, 2 runs (4 atoms, 8×8×8 k-mesh, spin-polarised, 4 steps): 11 to 12 s each on 4 vCPUs (Intel Xeon).", "r²SCAN single point with band energies (4 atoms, 14×14×14 k-mesh, bands at 108 k-points, spin-polarised): 18 s on 4 vCPUs (Intel Xeon).", "Together these used 58 vCPU-minutes."]}}